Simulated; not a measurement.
{"reaction": "TaCpCl4 → TaCpCl3 + Cl", "what": "Loss of Cl from tetrachloro(cyclopentadienyl)tantalum as a radical, in the gas", "ligands": {"Cp": "cyclopentadienyl"}, "about": "Each species is calculated as one uncharged molecule in vacuum, in its lowest form found, whatever its form in a real solid, liquid or vapour. Molecules are chosen to fill series, and some have never been made.", "series": ["Loss of Cl from TaCl4Z as a radical, in the gas"], "method": {"program": "The DFT code, in Gaussian basis sets, with all electrons and scalar relativity (X2C).", "structures": "Shapes, conformers and spins were searched with the learned potential OrbMol-v2. The lowest few of each spin were then relaxed in PBE0-D3(BJ), which also gave the harmonic vibrations. That used x2c-TZVPPall on C and H, and the energies' basis on other atoms.", "energies": "Single points on those structures, each with a search for lower electronic states, in x2c-TZVPPall (quadruple zeta from K on) with added diffuse functions, and with no counterpoise correction. Open shells are unrestricted, and so is a singlet where that lowers it. Each species has the spin that is lowest in ωB97M-V, which is the main method. ωB97M(2) is a double hybrid. Its second-order term can fail badly for a partly filled d shell, above all in the first row.", "CCSD(T)": "On restricted Hartree–Fock orbitals, in x2c-TZVPPall, plus MP2's change on going to x2c-QZVPPall with added diffuse functions. Hf to Hg instead have cc-pwCVTZ-PP and cc-pwCVQZ-PP, with core potentials. The valence is correlated, with any shells just under it, and the rest is frozen. It isn't extrapolated to a complete basis.", "thermal_terms": "An ideal gas at 1 bar, of rigid rotors with PBE0-D3(BJ)'s unscaled harmonic vibrations. The entropy of modes under about 100 cm⁻¹ is damped by Grimme's formula. Only one conformer counts, so entropies and free energies of floppy molecules are rough. All the methods share these terms, and the spin–orbit shift.", "charges_and_bond_orders": "Intrinsic charges and spin populations come from the DFT code's own form of intrinsic atomic orbitals, and bond orders are Wiberg–Mayer indices in similar orbitals.", "spin_orbit_coupling": "Its shift is that of self-consistent two-component PBE0, in a triple-zeta basis with spin–orbit core potentials on heavy atoms. A light degenerate radical has its first-order lowering instead, and a free F, Cl or Br atom has its hydride's shift plus that lowering (an atom's from the DFT code's built-in PBE atom)."}, "check_against_measurements": "On 30 measured transition metals' bond enthalpies (nearly all to F, Cl or methyl, and none of them to Zr or Hf), ωB97M-V is off by a mean of 18 kJ/mol (4.8%), and passes the marks that were set beforehand. Its changes between like molecules are 23% off, and 47 of the 49 clear ones have the right sign. The other methods' mean errors are PBE0-D3(BJ) 3.7%, r²SCAN-D4 6.2%, ωB97M(2) 5.3%, CCSD(T) 3.8% on 25. CCSD(T)'s leaves out 1 case with a free Cu atom or opposed spins, withheld by a rule made after this check showed that such values can be far off.", "check_of_the_search": "Of 139 random reactions that were searched again, with 2.5 times the effort and other random starts, 0 of 263 species and 2 of 32 saddles came out over 4 kJ/mol lower. The largest fall in a barrier was 41 kJ/mol (13%). The reaction enthalpies moved by a mean of 0.1 kJ/mol (0.04%). That leaves out 1 whose repeat hadn't ended.", "products_less_reactants": {"enthalpy_at_298_K_kJ_per_mol": {"ωB97M-V": 318.4, "PBE0-D3(BJ)": 323.4, "r²SCAN-D4": 330.2, "ωB97M(2)": 326.8, "CCSD(T)": 321.2}, "agreement": "The 5 values agree on its sign. They span 12 kJ/mol, or 4% of ωB97M-V's.", "its_parts_kJ_per_mol": {"ωB97M-V electronic energy": 328.9, "spin–orbit shift": -6.0, "PBE0-D3(BJ) zero-point energy": -7.2, "heating to 298 K": 2.7}, "PBE0-D3(BJ)_entropy_at_298_K_J_per_mol_K": 142, "ωB97M-V_Gibbs_energy_at_1_bar_kJ_per_mol": {"298 K": 276, "500 K": 248, "700 K": 220}, "D3(BJ)_dispersion's_part_of_PBE0's_value_kJ_per_mol": 13.5}, "the_broken_bond_in_PBE0-D3(BJ)": {"ligand": "Cl", "distances_Å": {"Ta–Cl": 2.348}, "bond_order": 0.89, "relaxed_force_constant_N_per_m": 176, "ligand's_intrinsic_charge_e": -0.34, "ligand's_Bader_charge_e": -0.58, "electronic_energy_to_part_the_unrelaxed_fragments_kJ_per_mol": 431, "their_relaxation_afterwards_kJ_per_mol": {"the rest": -98, "the ligand": 0}}, "ceilings_on_the_rate": {"method": "A rough ceiling, as no path was searched: the equilibrium constant, times the rate at which the two products would rejoin if every collision of hard spheres 5 Å across did so, and at most kT/h. A barrier to rejoining, a change of spin or the need to line up makes the real rate lower, perhaps by powers of ten. It's the forward rate alone, in the high-pressure limit, so a small molecule at a reactor's pressure can be far slower, and a surface far faster. The rates aren't checked against measurements, and an error of 10 kJ/mol changes one 8-fold at 300 °C. The methods share their entropies, whose error can be tenfold too, and isn't in the spread.", "200 °C": {"log10_of_the_rate_per_s": {"ωB97M-V": -18.0, "PBE0-D3(BJ)": -18.5, "r²SCAN-D4": -19.3, "ωB97M(2)": -18.9, "CCSD(T)": -18.3}, "spread_across_methods_in_powers_of_ten": 1.3, "in_ωB97M-V": {"set_by": "the products' parting", "ΔH_kJ_per_mol": 319, "log10_of_the_prefactor_of_exp(−ΔH/RT)_per_s": 17.2}}, "300 °C": {"log10_of_the_rate_per_s": {"ωB97M-V": -11.9, "PBE0-D3(BJ)": -12.3, "r²SCAN-D4": -13.0, "ωB97M(2)": -12.7, "CCSD(T)": -12.1}, "spread_across_methods_in_powers_of_ten": 1.1, "in_ωB97M-V": {"set_by": "the products' parting", "ΔH_kJ_per_mol": 319, "log10_of_the_prefactor_of_exp(−ΔH/RT)_per_s": 17.2}}, "400 °C": {"log10_of_the_rate_per_s": {"ωB97M-V": -7.6, "PBE0-D3(BJ)": -8.0, "r²SCAN-D4": -8.5, "ωB97M(2)": -8.3, "CCSD(T)": -7.8}, "spread_across_methods_in_powers_of_ten": 0.9, "in_ωB97M-V": {"set_by": "the products' parting", "ΔH_kJ_per_mol": 319, "log10_of_the_prefactor_of_exp(−ΔH/RT)_per_s": 17.1}}}, "species": [{"species": "TaCpCl4", "name": "tetrachloro(cyclopentadienyl)tantalum", "formula": "C5H5Cl4Ta", "spin": "singlet", "starts_relaxed": {"by the learned potential": 24, "by DFT, until clearly higher": 1}, "in_PBE0-D3(BJ)": {"bonds_to_the_centre": [{"ligand": "Cp", "count": 1, "binds": "by 5 of its 5 possible donor atoms", "distances_Å": {"Ta–C": [2.403, 2.403, 2.415, 2.416, 2.422]}, "sum_of_those_bonds'_orders": 1.51, "ligand's_intrinsic_charge_e": 0.02}, {"ligand": "Cl", "count": 4, "distances_Å": {"Ta–Cl": 2.348}, "bond_order": 0.89, "relaxed_force_constant_N_per_m": 176, "ligand's_intrinsic_charge_e": -0.34}], "angles_degrees": {"Cl–Ta–Cl": [84, 142], "Cl–Ta–Cp": [108, 109]}, "centre's_charge_e": {"intrinsic": 1.33, "Bader": 2.49}, "dipole_moment_D": 5.74, "highest_filled_level_eV": -7.91, "orbital_gap_eV": 4.54, "zero_point_energy_kJ_per_mol": 238.8, "entropy_at_298_K_J_per_mol_K": 460, "strongest_harmonic_infrared_bands_[cm⁻¹,km/mol]": [[160, 26], [346, 223], [377, 25], [873, 140], [1488, 19]], "atoms_Å": "Ta 0.000 0.000 0.000; C 1.737 1.504 0.747; C 0.959 1.187 1.881; C 1.105 -0.194 2.138; C 1.972 -0.730 1.162; C 2.363 0.319 0.301; H 1.796 2.468 0.270; H 0.325 1.868 2.424; H 0.597 -0.751 2.908; H 2.231 -1.771 1.049; H 2.973 0.219 -0.582; Cl 0.683 -1.563 -1.614; Cl 0.019 1.497 -1.808; Cl -1.859 1.252 0.696; Cl -1.196 -1.814 0.887"}}, {"species": "TaCpCl3", "name": "trichloro(cyclopentadienyl)tantalum", "formula": "C5H5Cl3Ta", "spin": "doublet", "⟨S²⟩_in_ωB97M-V": 0.753, "starts_relaxed": {"by the learned potential": 24, "by DFT, until clearly higher": 1}, "in_PBE0-D3(BJ)": {"bonds_to_the_centre": [{"ligand": "Cp", "count": 1, "binds": "by 5 of its 5 possible donor atoms", "distances_Å": {"Ta–C": [2.293, 2.34, 2.341, 2.468, 2.468]}, "sum_of_those_bonds'_orders": 1.57, "ligand's_intrinsic_charge_e": -0.17}, {"ligand": "Cl", "count": 2, "distances_Å": {"Ta–Cl": 2.317}, "bond_order": 0.96, "relaxed_force_constant_N_per_m": 215, "ligand's_intrinsic_charge_e": -0.34}, {"ligand": "Cl", "count": 1, "distances_Å": {"Ta–Cl": 2.305}, "bond_order": 0.98, "relaxed_force_constant_N_per_m": 226, "ligand's_intrinsic_charge_e": -0.33}], "angles_degrees": {"Cl–Ta–Cl": [98, 108], "Cl–Ta–Cp": [110, 131]}, "centre's_charge_e": {"intrinsic": 1.18, "Bader": 2.18}, "centre's_intrinsic_spin_population": 0.79, "dipole_moment_D": 4.82, "highest_filled_level_eV": -5.12, "orbital_gap_eV": 2.81, "zero_point_energy_kJ_per_mol": 231.6, "entropy_at_298_K_J_per_mol_K": 437, "strongest_harmonic_infrared_bands_[cm⁻¹,km/mol]": [[354, 56], [369, 61], [382, 46], [829, 42], [849, 67]], "atoms_Å": "Ta 0.000 0.000 0.000; C 1.370 -1.691 1.164; C 0.141 -1.446 1.835; C -0.925 -1.853 0.985; C -0.331 -2.306 -0.227; C 1.081 -2.217 -0.096; H 2.349 -1.440 1.539; H 0.038 -1.011 2.817; H -1.977 -1.841 1.221; H -0.861 -2.646 -1.103; H 1.797 -2.445 -0.870; Cl 0.591 0.083 -2.239; Cl -1.879 1.329 -0.126; Cl 1.359 1.491 1.138"}}, {"species": "Cl", "name": "chlorine atom", "formula": "Cl", "smiles": "[Cl]", "spin": "doublet", "⟨S²⟩_in_ωB97M-V": 0.752}], "run_times": ["search over shapes, conformers and spins, with the learned potential OrbMol-v2, 2 runs (14 to 15 atoms): 35 to 36 s each on 4 vCPUs (AMD EPYC).", "PBE0-D3(BJ) relaxations and vibrations, in the DFT code, 2 runs (14 to 15 atoms): 528 to 1,802 s each on 8 vCPUs (AMD EPYC).", "single points in four functionals, with PBE0's charges and bond orders, in the DFT code, 2 runs (14 to 15 atoms): 239 to 444 s each on 8 vCPUs (AMD EPYC).", "PBE0-D3(BJ) relaxations and vibrations, in the DFT code (1 atoms): 5 s on 4 vCPUs (Intel Xeon).", "single points in four functionals, with PBE0's charges and bond orders, in the DFT code (1 atoms): 7 s on 4 vCPUs (Intel Xeon).", "PBE0 single points without and with spin–orbit coupling, in the DFT code, 2 runs (14 to 15 atoms): 37 to 163 s each on 8 vCPUs (AMD EPYC).", "CCSD(T) in a triple-zeta basis, and MP2 in a quadruple-zeta one, in the DFT code (15 atoms): 695 s on 32 vCPUs (Intel Xeon).", "CCSD(T) in a triple-zeta basis, and MP2 in a quadruple-zeta one, in the DFT code (14 atoms): 85 s on one H200.", "PBE0 single points without and with spin–orbit coupling, in the DFT code (2 atoms): 3 s on 4 vCPUs (AMD EPYC).", "CCSD(T) in a triple-zeta basis, and MP2 in a quadruple-zeta one, in the DFT code (1 atoms): 4 s on 4 vCPUs (AMD EPYC).", "PBE0-D3(BJ) single points of the two unrelaxed fragments, in the DFT code (14 atoms): 56 s on 8 vCPUs (AMD EPYC)."]}